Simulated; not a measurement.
{"material": "Hf₂Ga₃ on GaAs(001)", "family": "metallic compounds on III–V and II–VI semiconductors", "design": {"semiconductor": "GaAs", "face": "(001)", "contact": "Hf2Ga3"}, "name": "Hf₂Ga₃ on GaAs(001)", "semiconductor": "GaAs", "semiconductor_face": "(001)", "contact": "Hf2Ga3", "contact_structure": "relaxed from COD 1522706", "contact_space_group": "Fdd2", "spin": "none, so any magnetic order is left out", "terminating_element": null, "segregated_element": null, "method": "Periodic cells of alternating semiconductor and contact, each with two interfaces and its own orientation of the contact, which takes the strain. The learned potential PET-MAD chose each cell's endings and arrangement. Our DFT code then relaxed all but the semiconductor's middle in r²SCAN (PAW, 480 eV). A barrier joins r²SCAN's Fermi level to the bulk's HSE06 band edges through the electrostatic potential in that middle, with spin–orbit coupling in the valence edge. It and the interface energy are means of the cell's two interfaces. The interface energy is against the bulk semiconductor and the strained contact, whose strain energy is the learned potential's, at the chemical potentials given, which are in the middle of any range that is left free, and against the pure element for any added atoms. That with no reservoir has each cell at the potentials that favour it least, of those that the two crystals allow. A relaxation has settled once its forces are under 0.12 eV/Å and the next step promises under 0.03 eV, or once they are under 0.35 eV/Å and two steps have gained under 0.03 eV.", "check_against_measurements": {"summary": "This method failed its comparison with measurements on such contacts. Against 47 published barriers of cleanly laid contacts on III–V crystals, nearly all pure metals and two on an antimony-covered face, it was 0.30 eV off (root mean square), and 0.19 eV too low on average. The difference between two contacts on one crystal was 0.22 eV off, which is worse than the 0.17 eV of predicting none, though the difference between two semiconductors under one metal did beat that. These compounds, the ordered alloys and interface energies are unchecked. So these values are this method's, and aren't known to be a real contact's.", "properties": {}}, "notes": ["arsenic's chemical potential is against its layers as r²SCAN relaxed them, which lie much further apart than in grey arsenic", "every interface is clean and at 0 K; the search lets the outer 3 to 4 Å of each crystal mix, which for a reactive metal can take up most or all of the contact, as that may be only 11 Å thick", "the search is short and can miss the lowest arrangement, and the barriers have no image lowering or band bending", "the k-mesh is shifted to leave out the zone's centre, so states at a band's very edge aren't sampled; a negative barrier means that the Fermi level lies in the band, and its size is rough", "VASP supplied the band edges' small steps from the k-mesh to the true extrema, and the spin–orbit shift"], "caution": "Some of these results are doubtful; see the notes after them.", "electron_barrier_eV": 0.53, "hole_barrier_eV": 0.69, "hse06_band_gap_eV": 1.23, "interface_energy_J_per_m2": 0.8, "interface_energy_with_no_reservoir_J_per_m2": 1.46, "values_are": "means over the cells", "cells_without_a_result": 0, "barrier_standard_error_eV": 0.07, "barrier_standard_error_is": "from these cells' scatter", "chemical_potentials_against_the_elements_eV": {"Ga": -0.45, "As": -0.45, "Hf": -0.72}, "cells": [{"contact_face": "(111)", "contact_strains_percent": [4.7, -1.7], "area_angstrom2": 80.4, "formula": "As45Ga78Hf32", "electron_barrier_eV": 0.65, "hole_barrier_eV": 0.57, "interface_energy_J_per_m2": 0.73, "rough_electron_barriers_at_the_semiconductors_upper_and_lower_faces_from_the_field_in_its_middle_eV": [0.54, 0.76], "k_mesh": [6, 2, 1], "largest_force_eV_per_angstrom": 0.075, "relaxation_settled": true, "thickest_mixed_layer_angstrom": 1.8, "contact_atoms": 70, "contact_atoms_over_3.6_angstrom_from_the_semiconductors": 48, "structure_from_the_learned_potential": {"lattice_angstrom": [[-4.01, 4.01, 0.0], [-12.029, -8.019, 0.0], [-1.756, 1.56, 39.602]], "species": ["Ga", "Ga", "Ga", "Ga", "Hf", "Hf", "Ga", "Ga", "Ga", "Ga", "Hf", "Hf", "Ga", "Hf", "Hf", "Ga", "As", "Hf", "As", "Hf", "As", "As", "As", "Ga", "Hf", "Ga", "Ga", "Ga", "Ga", "As", "As", "As", "As", "As", "Ga", "Ga", "Ga", "Ga", "Ga", "As", "As", "As", "As", "As", "Ga", "Ga", "Ga", "Ga", "Ga", "As", "As", "As", "As", "As", "Ga", "Ga", "Ga", "Ga", "Ga", "As", "As", "As", "As", "As", "Ga", "Ga", "Ga", "Ga", "Ga", "As", "As", "As", "As", "As", "Ga", "Ga", "Ga", "Ga", "Ga", "As", "As", "As", "As", "As", "Ga", "Ga", "Ga", "Ga", "Ga", "As", "As", "As", "As", "As", "Ga", "Ga", "Ga", "Ga", "As", "As", "Ga", "As", "Hf", "As", "As", "Hf", "Hf", "Ga", "Ga", "Hf", "Hf", "Ga", "Hf", "Hf", "Ga", "Ga", "Ga", "Ga", "Ga", "Hf", "Hf", "Ga", "Ga", "Ga", "Ga", "Hf", "Hf", "Ga", "Ga", "Hf", "Hf", "Hf", "Hf", "Ga", "Ga", "Ga", "Ga", "Ga", "Ga", "Hf", "Hf", "Ga", "Ga", "Ga", "Ga", "Hf", "Hf", "Ga", "Ga", "Hf", "Hf", "Hf", "Hf", "Ga", "Ga"], "cartesian_positions_angstrom": [[-7.884, -0.122, -15.8], [-13.89, -4.135, -15.727], [-10.063, -5.572, -15.412], [-4.099, -1.516, -15.344], [-5.514, 1.136, -15.135], [-11.471, -2.901, -15.056], [-2.725, 1.587, -15.038], [-8.708, -2.375, -15.065], [-6.451, -4.136, -14.919], [-0.414, -0.235, -14.892], [-12.358, -5.692, -13.704], [-6.395, -1.579, -13.516], [-7.945, 0.776, -13.178], [-8.739, -4.445, -13.246], [-2.759, -0.462, -13.129], [-13.729, -3.236, -13.058], [-5.244, 0.692, -12.467], [-9.734, -1.328, -12.552], [-11.102, -3.761, -12.322], [-3.546, 2.738, -12.351], [-1.146, 1.087, -11.52], [-7.666, -2.637, -11.376], [-3.749, -1.811, -11.086], [-12.036, -1.766, -10.941], [-10.726, -5.948, -10.705], [-5.494, 1.994, -9.918], [-5.83, -2.021, -9.779], [-9.81, -1.975, -9.76], [-2.682, 1.967, -9.66], [-14.111, -3.842, -8.744], [-10.028, -4.144, -8.696], [-5.963, 0.016, -8.472], [-2.062, -0.05, -8.409], [-9.905, 0.002, -8.37], [-12.074, -3.977, -7.244], [-12.01, -7.94, -7.114], [-8.058, -4.075, -7.135], [-4.013, -0.052, -6.992], [-7.928, 0.002, -6.994], [-12.034, -2.04, -5.703], [-8.016, -2.058, -5.684], [-4.005, -2.027, -5.593], [-4.007, 2.037, -5.685], [-12.036, -5.947, -5.706], [-10.024, -6.015, -4.253], [-10.024, -2.005, -4.253], [-6.015, -2.005, -4.253], [-6.015, 2.005, -4.253], [-2.005, 2.005, -4.253], [-10.024, -4.01, -2.835], [-6.015, -4.01, -2.835], [-6.015, 0.0, -2.835], [-2.005, 0.0, -2.835], [-14.034, -4.01, -2.835], [-12.029, -4.01, -1.418], [-8.019, -4.01, -1.418], [-8.019, 0.0, -1.418], [-4.01, 0.0, -1.418], [0.0, 0.0, -1.418], [-12.029, -2.005, 0.0], [-8.019, -2.005, 0.0], [-4.01, -2.005, 0.0], [-4.01, 2.005, 0.0], [-12.029, -6.015, 0.0], [-10.024, -6.015, 1.418], [-10.024, -2.005, 1.418], [-6.015, -2.005, 1.418], [-6.015, 2.005, 1.418], [-2.005, 2.005, 1.418], [-10.024, -4.01, 2.835], [-6.015, -4.01, 2.835], [-6.015, 0.0, 2.835], [-2.005, 0.0, 2.835], [-14.034, -4.01, 2.835], [-12.029, -4.01, 4.253], [-8.019, -4.01, 4.253], [-8.019, 0.0, 4.253], [-4.01, 0.0, 4.253], [0.0, 0.0, 4.253], [-12.056, -1.981, 5.743], [-8.036, -2.021, 5.704], [-4.05, -2.038, 5.648], [-3.983, 2.019, 5.618], [-11.977, -6.0, 5.693], [-6.007, 1.914, 6.944], [-14.012, -5.92, 7.021], [-6.029, -2.069, 7.118], [-10.036, -2.016, 7.156], [-10.039, -5.954, 7.256], [-2.122, -0.031, 8.204], [-5.917, -0.017, 8.45], [-9.934, -0.033, 8.623], [-13.886, -4.03, 8.614], [-10.174, -3.903, 8.744], [-4.141, 3.894, 9.437], [-8.027, -3.884, 9.882], [-3.884, -0.082, 9.856], [-7.833, 0.129, 9.931], [-4.277, 2.038, 11.116], [-12.616, -6.51, 11.176], [-11.082, -3.558, 11.267], [-7.286, -1.903, 11.226], [-13.939, -4.155, 11.362], [-3.566, -1.909, 11.52], [-9.031, -5.626, 11.567], [-2.734, 0.891, 12.848], [-8.808, -3.221, 12.963], [-10.307, -0.6, 13.146], [-4.198, 3.67, 13.225], [-11.213, -5.763, 13.317], [-5.498, -1.89, 13.307], [-7.864, -0.41, 13.39], [-5.966, 1.545, 13.737], [-11.935, -2.615, 13.936], [-13.728, -4.804, 14.021], [-3.586, -0.524, 15.058], [-9.486, -4.58, 15.218], [-3.695, 2.116, 15.392], [-9.602, -1.83, 15.423], [-7.091, -3.289, 15.686], [-1.096, 0.73, 15.687], [-4.324, -2.85, 15.747], [-10.318, -6.874, 15.815], [-6.244, -0.567, 15.776], [-12.104, -4.607, 15.955], [-11.935, -2.101, 17.263], [-5.969, 1.925, 17.186], [-9.362, -3.493, 17.589], [-3.379, 0.504, 17.517], [-8.337, -0.87, 17.705], [-14.366, -4.908, 17.706], [-11.065, -5.623, 18.338], [-5.086, -1.567, 18.271], [-0.834, 0.192, 18.386], [-6.828, -3.796, 18.378], [-12.603, -3.556, 19.511], [-6.596, 0.481, 19.456], [-8.761, -4.911, 19.819], [-2.765, -0.903, 19.792], [-4.157, 1.705, 20.054], [-10.163, -2.291, 20.083], [-7.369, -1.831, 20.19], [-13.393, -5.868, 20.199], [-15.193, -3.644, 20.304], [-9.17, 0.405, 20.285], [-11.002, -5.132, 21.607], [-4.989, -1.092, 21.602], [-12.427, -2.536, 21.973], [-6.41, 1.47, 21.939], [-7.414, -3.895, 22.068], [-1.398, 0.095, 22.082], [-14.147, -4.642, 22.707], [-8.134, -0.601, 22.69], [-3.89, 1.178, 22.782], [-9.906, -2.829, 22.802]]}, "structure_relaxed_in_r2scan": {"lattice_angstrom": [[-4.01, 4.01, 0.0], [-12.029, -8.019, 0.0], [-1.75, 1.489, 39.576]], "species": ["Ga", "Ga", "Ga", "Ga", "Hf", "Hf", "Ga", "Ga", "Ga", "Ga", "Hf", "Hf", "Ga", "Hf", "Hf", "Ga", "As", "Hf", "As", "Hf", "As", "As", "As", "Ga", "Hf", "Ga", "Ga", "Ga", "Ga", "As", "As", "As", "As", "As", "Ga", "Ga", "Ga", "Ga", "Ga", "As", "As", "As", "As", "As", "Ga", "Ga", "Ga", "Ga", "Ga", "As", "As", "As", "As", "As", "Ga", "Ga", "Ga", "Ga", "Ga", "As", "As", "As", "As", "As", "Ga", "Ga", "Ga", "Ga", "Ga", "As", "As", "As", "As", "As", "Ga", "Ga", "Ga", "Ga", "Ga", "As", "As", "As", "As", "As", "Ga", "Ga", "Ga", "Ga", "Ga", "As", "As", "As", "As", "As", "Ga", "Ga", "Ga", "Ga", "As", "As", "Ga", "As", "Hf", "As", "As", "Hf", "Hf", "Ga", "Ga", "Hf", "Hf", "Ga", "Hf", "Hf", "Ga", "Ga", "Ga", "Ga", "Ga", "Hf", "Hf", "Ga", "Ga", "Ga", "Ga", "Hf", "Hf", "Ga", "Ga", "Hf", "Hf", "Hf", "Hf", "Ga", "Ga", "Ga", "Ga", "Ga", "Ga", "Hf", "Hf", "Ga", "Ga", "Ga", "Ga", "Hf", "Hf", "Ga", "Ga", "Hf", "Hf", "Hf", "Hf", "Ga", "Ga"], "cartesian_positions_angstrom": [[-7.912, -0.038, -15.786], [-13.896, -4.085, -15.74], [-10.103, -5.538, -15.424], [-4.118, -1.46, -15.346], [-5.527, 1.197, -15.112], [-11.472, -2.86, -15.049], [-2.728, 1.65, -15.021], [-8.688, -2.311, -15.027], [-6.462, -4.064, -14.895], [-0.416, -0.182, -14.879], [-12.378, -5.637, -13.676], [-6.405, -1.534, -13.453], [-7.887, 0.816, -13.186], [-8.759, -4.426, -13.254], [-2.79, -0.404, -13.127], [-13.7, -3.192, -13.072], [-5.228, 0.733, -12.446], [-9.684, -1.281, -12.544], [-11.064, -3.746, -12.258], [-3.474, 2.726, -12.38], [-1.086, 1.083, -11.48], [-7.718, -2.62, -11.334], [-3.782, -1.809, -11.096], [-12.01, -1.728, -10.965], [-10.702, -5.967, -10.686], [-5.481, 1.972, -9.933], [-5.848, -2.026, -9.798], [-9.842, -2.023, -9.733], [-2.695, 1.945, -9.661], [-14.108, -3.86, -8.726], [-10.052, -4.175, -8.647], [-5.968, 0.006, -8.458], [-2.059, -0.059, -8.413], [-9.92, -0.003, -8.376], [-12.086, -3.992, -7.222], [-12.007, -7.956, -7.117], [-8.063, -4.078, -7.126], [-4.014, -0.077, -6.99], [-7.944, -0.004, -6.993], [-12.035, -2.045, -5.691], [-8.017, -2.062, -5.678], [-4.006, -2.039, -5.588], [-4.006, 2.023, -5.687], [-12.038, -5.962, -5.694], [-10.024, -6.015, -4.253], [-10.024, -2.005, -4.253], [-6.015, -2.005, -4.253], [-6.015, 2.005, -4.253], [-2.005, 2.005, -4.253], [-10.024, -4.01, -2.835], [-6.015, -4.01, -2.835], [-6.015, 0.0, -2.835], [-2.005, 0.0, -2.835], [-14.034, -4.01, -2.835], [-12.029, -4.01, -1.418], [-8.019, -4.01, -1.418], [-8.019, 0.0, -1.418], [-4.01, 0.0, -1.418], [0.0, 0.0, -1.418], [-12.029, -2.005, 0.0], [-8.019, -2.005, 0.0], [-4.01, -2.005, 0.0], [-4.01, 2.005, 0.0], [-12.029, -6.015, 0.0], [-10.024, -6.015, 1.418], [-10.024, -2.005, 1.418], [-6.015, -2.005, 1.418], [-6.015, 2.005, 1.418], [-2.005, 2.005, 1.418], [-10.024, -4.01, 2.835], [-6.015, -4.01, 2.835], [-6.015, 0.0, 2.835], [-2.005, 0.0, 2.835], [-14.034, -4.01, 2.835], [-12.029, -4.01, 4.253], [-8.019, -4.01, 4.253], [-8.019, 0.0, 4.253], [-4.01, 0.0, 4.253], [0.0, 0.0, 4.253], [-12.073, -1.981, 5.736], [-8.05, -2.02, 5.705], [-4.062, -2.034, 5.642], [-3.987, 2.018, 5.614], [-11.98, -5.997, 5.681], [-6.017, 1.903, 6.931], [-14.015, -5.911, 7.011], [-6.036, -2.06, 7.12], [-10.058, -2.011, 7.157], [-10.057, -5.955, 7.257], [-2.126, -0.03, 8.165], [-5.945, -0.004, 8.456], [-9.937, -0.021, 8.622], [-13.912, -4.031, 8.606], [-10.171, -3.896, 8.748], [-4.171, 3.893, 9.445], [-8.025, -3.822, 9.885], [-3.882, -0.034, 9.825], [-7.853, 0.137, 9.991], [-4.289, 2.043, 11.155], [-12.612, -6.455, 11.136], [-11.017, -3.546, 11.273], [-7.201, -1.874, 11.236], [-13.927, -4.156, 11.363], [-3.516, -1.833, 11.472], [-8.999, -5.641, 11.511], [-2.674, 0.855, 12.837], [-8.769, -3.264, 12.911], [-10.239, -0.603, 13.122], [-4.155, 3.659, 13.216], [-11.175, -5.817, 13.279], [-5.377, -1.962, 13.272], [-7.796, -0.577, 13.55], [-5.964, 1.579, 13.738], [-11.917, -2.615, 13.901], [-13.704, -4.834, 14.035], [-3.586, -0.53, 15.1], [-9.489, -4.557, 15.192], [-3.69, 2.1, 15.353], [-9.594, -1.836, 15.387], [-7.077, -3.287, 15.651], [-1.073, 0.723, 15.673], [-4.297, -2.896, 15.713], [-10.308, -6.871, 15.794], [-6.189, -0.588, 15.77], [-12.068, -4.619, 15.937], [-11.927, -2.124, 17.246], [-5.954, 1.874, 17.166], [-9.326, -3.498, 17.581], [-3.344, 0.508, 17.526], [-8.322, -0.886, 17.694], [-14.355, -4.915, 17.675], [-11.05, -5.613, 18.325], [-5.066, -1.584, 18.24], [-0.84, 0.179, 18.377], [-6.821, -3.812, 18.357], [-12.602, -3.547, 19.522], [-6.591, 0.469, 19.477], [-8.746, -4.92, 19.803], [-2.774, -0.926, 19.773], [-4.131, 1.69, 20.049], [-10.143, -2.292, 20.084], [-7.358, -1.867, 20.165], [-13.374, -5.88, 20.17], [-15.18, -3.656, 20.284], [-9.178, 0.401, 20.286], [-10.989, -5.143, 21.589], [-4.986, -1.111, 21.612], [-12.416, -2.526, 21.963], [-6.417, 1.476, 21.926], [-7.459, -3.889, 22.09], [-1.426, 0.086, 22.055], [-14.144, -4.661, 22.682], [-8.137, -0.619, 22.673], [-3.92, 1.19, 22.799], [-9.956, -2.829, 22.825]]}}, {"contact_face": "(111)", "contact_strains_percent": [4.7, -1.7], "area_angstrom2": 80.4, "formula": "As45Ga77Hf32", "electron_barrier_eV": 0.62, "hole_barrier_eV": 0.61, "interface_energy_J_per_m2": 0.79, "rough_electron_barriers_at_the_semiconductors_upper_and_lower_faces_from_the_field_in_its_middle_eV": [0.74, 0.5], "k_mesh": [6, 2, 1], "largest_force_eV_per_angstrom": 0.082, "relaxation_settled": true, "thickest_mixed_layer_angstrom": 1.6, "contact_atoms": 69, "contact_atoms_over_3.6_angstrom_from_the_semiconductors": 46, "structure_from_the_learned_potential": {"lattice_angstrom": [[4.01, 4.01, 0.0], [-12.029, 8.019, 0.0], [-2.157, 1.442, 39.381]], "species": ["Ga", "Ga", "Hf", "Hf", "Ga", "Ga", "Ga", "Ga", "Hf", "Hf", "Ga", "Hf", "Hf", "Ga", "Hf", "As", "As", "Hf", "As", "As", "As", "Hf", "Ga", "Ga", "Ga", "Ga", "Ga", "As", "As", "As", "As", "As", "Ga", "Ga", "Ga", "Ga", "Ga", "As", "As", "As", "As", "As", "Ga", "Ga", "Ga", "Ga", "Ga", "As", "As", "As", "As", "As", "Ga", "Ga", "Ga", "Ga", "Ga", "As", "As", "As", "As", "As", "Ga", "Ga", "Ga", "Ga", "Ga", "As", "As", "As", "As", "As", "Ga", "Ga", "Ga", "Ga", "Ga", "As", "As", "As", "As", "As", "Ga", "Ga", "Ga", "Ga", "Ga", "As", "As", "As", "As", "As", "Ga", "Ga", "Ga", "Ga", "Ga", "As", "Hf", "As", "As", "As", "Hf", "Hf", "As", "Ga", "Hf", "Ga", "Hf", "Hf", "Hf", "Ga", "Ga", "Ga", "Ga", "Ga", "Hf", "Hf", "Ga", "Ga", "Ga", "Ga", "Hf", "Hf", "Ga", "Ga", "Hf", "Hf", "Hf", "Hf", "Ga", "Ga", "Ga", "Ga", "Ga", "Ga", "Hf", "Hf", "Ga", "Ga", "Ga", "Ga", "Hf", "Hf", "Ga", "Ga", "Hf", "Hf", "Hf", "Hf", "Ga", "Ga", "Ga", "Ga"], "cartesian_positions_angstrom": [[-7.663, 11.301, -15.386], [-3.649, 5.326, -15.37], [-1.0, 6.726, -15.115], [-9.043, 8.717, -15.065], [-8.606, 5.926, -15.025], [-0.504, 3.963, -14.991], [-2.326, 1.678, -14.878], [-6.322, 7.729, -14.867], [0.234, 1.544, -13.67], [-3.742, 7.53, -13.466], [-5.401, 5.085, -13.263], [-2.59, 4.029, -13.133], [-6.684, 10.099, -13.065], [2.664, 3.049, -13.049], [-7.435, 6.812, -12.513], [-1.3, 6.597, -12.375], [-9.609, 8.438, -12.324], [0.712, 4.867, -12.351], [-5.001, 8.778, -11.535], [-0.893, 2.603, -11.509], [-3.79, 5.604, -11.36], [0.01, 0.121, -10.756], [-9.596, 10.0, -10.127], [-6.161, 5.945, -10.186], [-6.678, 9.812, -9.954], [-1.212, 5.957, -9.858], [-2.536, 1.954, -9.698], [-10.086, 7.982, -8.634], [-1.96, 8.005, -8.64], [-6.095, 7.904, -8.528], [2.12, 3.954, -8.451], [-2.012, 4.031, -8.497], [-4.003, 7.992, -7.194], [-4.043, 4.103, -7.102], [-0.004, 3.985, -7.089], [-8.028, 7.949, -7.081], [-11.965, 8.042, -7.016], [0.023, 2.018, -5.64], [-8.04, 5.955, -5.69], [-8.024, 9.992, -5.685], [0.01, 6.042, -5.711], [-4.02, 6.058, -5.667], [-6.015, 10.024, -4.253], [-2.005, 6.015, -4.253], [-6.015, 6.015, -4.253], [2.005, 2.005, -4.253], [-2.005, 2.005, -4.253], [-10.024, 8.019, -2.835], [-6.015, 4.01, -2.835], [-6.015, 8.019, -2.835], [2.005, 4.01, -2.835], [-2.005, 4.01, -2.835], [-4.01, 8.019, -1.418], [0.0, 4.01, -1.418], [-4.01, 4.01, -1.418], [-8.019, 8.019, -1.418], [0.0, 0.0, -1.418], [-8.019, 6.015, 0.0], [0.0, 6.015, 0.0], [-4.01, 6.015, 0.0], [-8.019, 10.024, 0.0], [0.0, 2.005, 0.0], [-2.005, 6.015, 1.418], [2.005, 2.005, 1.418], [-2.005, 2.005, 1.418], [-6.015, 6.015, 1.418], [-6.015, 10.024, 1.418], [-2.005, 8.019, 2.835], [2.005, 4.01, 2.835], [-2.005, 4.01, 2.835], [-6.015, 8.019, 2.835], [-10.024, 8.019, 2.835], [0.0, 4.01, 4.253], [-8.019, 8.019, 4.253], [0.0, 0.0, 4.253], [-4.01, 4.01, 4.253], [-4.01, 8.019, 4.253], [0.052, 5.994, 5.618], [-8.049, 10.006, 5.712], [0.041, 1.999, 5.678], [-4.005, 6.04, 5.692], [-8.087, 6.034, 5.673], [-1.906, 5.983, 7.032], [-1.972, 1.96, 7.049], [-6.091, 6.047, 7.057], [-6.057, 10.048, 7.152], [-10.036, 9.983, 7.197], [-5.874, 4.035, 8.354], [-2.04, 3.948, 8.452], [2.111, 4.029, 8.538], [-6.15, 8.067, 8.618], [-10.273, 7.957, 8.698], [-3.882, 7.18, 9.369], [0.017, 3.949, 9.699], [-3.981, 4.665, 9.869], [-8.488, 8.3, 10.263], [-8.287, 11.772, 10.44], [-0.402, 5.965, 11.036], [-6.012, 8.785, 11.293], [0.64, 2.189, 11.353], [-3.454, 8.208, 11.633], [-5.625, 6.195, 11.634], [-8.887, 9.9, 12.555], [-4.962, 3.843, 12.703], [-10.189, 7.304, 12.737], [-2.35, 5.241, 12.839], [0.359, 4.312, 13.065], [-2.265, 2.738, 13.105], [-7.759, 6.318, 13.243], [-0.294, 0.885, 13.583], [-4.34, 6.968, 13.9], [-6.665, 8.753, 13.97], [1.679, 2.526, 14.859], [-6.326, 4.535, 15.037], [-3.643, 4.492, 15.201], [-7.763, 10.68, 15.232], [-1.154, 6.011, 15.416], [-9.199, 8.037, 15.432], [-0.684, 3.232, 15.509], [1.558, 5.185, 15.558], [-4.661, 9.27, 15.698], [-6.484, 7.043, 15.8], [0.068, 0.877, 16.985], [-3.928, 6.85, 17.053], [-9.364, 10.317, 17.314], [-5.313, 4.268, 17.396], [-6.753, 9.302, 17.52], [-2.694, 3.254, 17.505], [0.6, 4.002, 18.054], [-7.44, 5.982, 18.182], [-1.6, 5.751, 18.143], [-9.649, 7.791, 18.181], [-1.37, 1.502, 19.262], [-5.375, 7.542, 19.307], [1.26, 1.693, 19.591], [-2.714, 7.671, 19.623], [-4.126, 5.085, 19.875], [-8.159, 11.094, 19.837], [-7.709, 8.303, 19.997], [0.332, 6.295, 19.998], [-1.436, 4.093, 20.087], [-5.488, 10.113, 20.111], [1.068, 3.913, 21.4], [-6.954, 5.919, 21.41], [-0.372, 1.335, 21.744], [-4.377, 7.346, 21.761], [-9.775, 8.351, 21.88], [-1.729, 6.34, 21.902], [-2.443, 3.064, 22.51], [-6.498, 9.048, 22.502], [-4.66, 4.827, 22.587], [-8.685, 10.832, 22.559], [-0.37, 4.558, 23.67], [-8.461, 6.552, 23.596]]}, "structure_relaxed_in_r2scan": {"lattice_angstrom": [[4.01, 4.01, 0.0], [-12.029, 8.019, 0.0], [-2.147, 1.497, 39.382]], "species": ["Ga", "Ga", "Hf", "Hf", "Ga", "Ga", "Ga", "Ga", "Hf", "Hf", "Ga", "Hf", "Hf", "Ga", "Hf", "As", "As", "Hf", "As", "As", "As", "Hf", "Ga", "Ga", "Ga", "Ga", "Ga", "As", "As", "As", "As", "As", "Ga", "Ga", "Ga", "Ga", "Ga", "As", "As", "As", "As", "As", "Ga", "Ga", "Ga", "Ga", "Ga", "As", "As", "As", "As", "As", "Ga", "Ga", "Ga", "Ga", "Ga", "As", "As", "As", "As", "As", "Ga", "Ga", "Ga", "Ga", "Ga", "As", "As", "As", "As", "As", "Ga", "Ga", "Ga", "Ga", "Ga", "As", "As", "As", "As", "As", "Ga", "Ga", "Ga", "Ga", "Ga", "As", "As", "As", "As", "As", "Ga", "Ga", "Ga", "Ga", "Ga", "As", "Hf", "As", "As", "As", "Hf", "Hf", "As", "Ga", "Hf", "Ga", "Hf", "Hf", "Hf", "Ga", "Ga", "Ga", "Ga", "Ga", "Hf", "Hf", "Ga", "Ga", "Ga", "Ga", "Hf", "Hf", "Ga", "Ga", "Hf", "Hf", "Hf", "Hf", "Ga", "Ga", "Ga", "Ga", "Ga", "Ga", "Hf", "Hf", "Ga", "Ga", "Ga", "Ga", "Hf", "Hf", "Ga", "Ga", "Hf", "Hf", "Hf", "Hf", "Ga", "Ga", "Ga", "Ga"], "cartesian_positions_angstrom": [[-7.633, 11.27, -15.353], [-3.672, 5.301, -15.402], [-1.044, 6.696, -15.143], [-9.024, 8.703, -15.047], [-8.66, 5.896, -15.03], [-0.526, 3.926, -14.975], [-2.351, 1.641, -14.836], [-6.306, 7.715, -14.875], [0.247, 1.55, -13.67], [-3.758, 7.546, -13.488], [-5.438, 5.039, -13.353], [-2.67, 3.986, -13.157], [-6.657, 10.055, -12.995], [2.678, 3.039, -12.991], [-7.404, 6.782, -12.515], [-1.363, 6.561, -12.389], [-9.595, 8.403, -12.314], [0.631, 4.807, -12.335], [-4.925, 8.795, -11.473], [-0.906, 2.596, -11.504], [-3.986, 5.639, -11.437], [-0.039, 0.128, -10.759], [-9.323, 9.838, -10.102], [-6.252, 6.007, -10.094], [-6.592, 9.859, -9.92], [-1.148, 6.021, -9.878], [-2.542, 2.018, -9.682], [-10.04, 7.975, -8.582], [-1.969, 8.029, -8.607], [-6.075, 7.941, -8.471], [2.072, 3.948, -8.52], [-2.022, 4.095, -8.509], [-3.991, 7.998, -7.158], [-4.04, 4.116, -7.087], [-0.021, 3.989, -7.099], [-8.002, 7.964, -7.026], [-12.011, 8.068, -7.062], [0.014, 2.025, -5.649], [-8.029, 5.959, -5.665], [-8.026, 10.026, -5.684], [0.012, 6.045, -5.712], [-4.018, 6.062, -5.651], [-6.015, 10.024, -4.253], [-2.005, 6.015, -4.253], [-6.015, 6.015, -4.253], [2.005, 2.005, -4.253], [-2.005, 2.005, -4.253], [-10.024, 8.019, -2.835], [-6.015, 4.01, -2.835], [-6.015, 8.019, -2.835], [2.005, 4.01, -2.835], [-2.005, 4.01, -2.835], [-4.01, 8.019, -1.418], [0.0, 4.01, -1.418], [-4.01, 4.01, -1.418], [-8.019, 8.019, -1.418], [0.0, 0.0, -1.418], [-8.019, 6.015, 0.0], [0.0, 6.015, 0.0], [-4.01, 6.015, 0.0], [-8.019, 10.024, 0.0], [0.0, 2.005, 0.0], [-2.005, 6.015, 1.418], [2.005, 2.005, 1.418], [-2.005, 2.005, 1.418], [-6.015, 6.015, 1.418], [-6.015, 10.024, 1.418], [-2.005, 8.019, 2.835], [2.005, 4.01, 2.835], [-2.005, 4.01, 2.835], [-6.015, 8.019, 2.835], [-10.024, 8.019, 2.835], [0.0, 4.01, 4.253], [-8.019, 8.019, 4.253], [0.0, 0.0, 4.253], [-4.01, 4.01, 4.253], [-4.01, 8.019, 4.253], [0.051, 5.996, 5.616], [-8.039, 10.008, 5.702], [0.036, 2.006, 5.663], [-3.999, 6.036, 5.687], [-8.069, 6.031, 5.669], [-1.906, 5.985, 7.038], [-1.975, 1.973, 7.039], [-6.073, 6.048, 7.063], [-6.036, 10.053, 7.148], [-10.043, 9.974, 7.171], [-5.861, 4.036, 8.373], [-2.023, 3.944, 8.458], [2.096, 4.031, 8.494], [-6.145, 8.071, 8.613], [-10.32, 7.97, 8.654], [-3.876, 7.173, 9.366], [0.034, 3.908, 9.704], [-3.948, 4.671, 9.873], [-8.54, 8.526, 10.154], [-8.383, 11.832, 10.457], [-0.343, 5.933, 11.067], [-6.037, 8.722, 11.32], [0.72, 2.086, 11.276], [-3.467, 8.202, 11.645], [-5.694, 6.181, 11.595], [-8.855, 9.888, 12.541], [-5.006, 3.868, 12.682], [-10.205, 7.196, 12.712], [-2.348, 5.204, 12.829], [0.333, 4.161, 12.981], [-2.389, 2.678, 13.045], [-7.745, 6.352, 13.265], [-0.321, 0.856, 13.512], [-4.351, 6.936, 13.886], [-6.633, 8.789, 14.058], [1.63, 2.494, 14.86], [-6.305, 4.52, 15.061], [-3.621, 4.464, 15.17], [-7.838, 10.704, 15.2], [-1.117, 5.997, 15.463], [-9.247, 8.01, 15.396], [-0.746, 3.217, 15.459], [1.566, 5.142, 15.532], [-4.644, 9.238, 15.735], [-6.494, 7.023, 15.815], [0.034, 0.875, 16.973], [-3.939, 6.809, 17.054], [-9.388, 10.304, 17.289], [-5.303, 4.228, 17.404], [-6.767, 9.321, 17.476], [-2.68, 3.257, 17.491], [0.579, 3.999, 18.054], [-7.404, 5.993, 18.197], [-1.621, 5.76, 18.182], [-9.654, 7.801, 18.152], [-1.368, 1.513, 19.272], [-5.361, 7.585, 19.338], [1.245, 1.705, 19.581], [-2.728, 7.676, 19.605], [-4.142, 5.076, 19.891], [-8.159, 11.092, 19.819], [-7.727, 8.314, 19.967], [0.338, 6.31, 20.0], [-1.442, 4.092, 20.11], [-5.492, 10.137, 20.086], [1.067, 3.926, 21.405], [-6.957, 5.925, 21.395], [-0.355, 1.354, 21.755], [-4.356, 7.337, 21.755], [-9.766, 8.404, 21.883], [-1.714, 6.371, 21.897], [-2.438, 3.067, 22.546], [-6.496, 9.084, 22.474], [-4.643, 4.862, 22.639], [-8.659, 10.881, 22.534], [-0.35, 4.601, 23.688], [-8.456, 6.59, 23.563]]}}, {"contact_face": "(110)", "contact_strains_percent": [4.1, 2.9], "area_angstrom2": 96.5, "formula": "As54Ga88Hf34", "electron_barrier_eV": 0.34, "hole_barrier_eV": 0.89, "interface_energy_J_per_m2": 0.85, "k_mesh": [6, 2, 1], "largest_force_eV_per_angstrom": 0.047, "relaxation_settled": true, "thickest_mixed_layer_angstrom": 0.3, "contact_atoms": 74, "contact_atoms_over_3.6_angstrom_from_the_semiconductors": 48, "structure_from_the_learned_potential": {"lattice_angstrom": [[4.01, 4.01, 0.0], [-12.029, 12.029, 0.0], [-0.139, 0.133, 38.235]], "species": ["Ga", "Ga", "Ga", "Ga", "Ga", "Ga", "Ga", "Ga", "Hf", "Hf", "Ga", "Ga", "Hf", "Hf", "Hf", "Hf", "Ga", "Ga", "Hf", "Hf", "As", "As", "As", "As", "Hf", "As", "As", "Ga", "Ga", "Ga", "Ga", "Ga", "Ga", "As", "As", "As", "As", "As", "As", "Ga", "Ga", "Ga", "Ga", "Ga", "Ga", "As", "As", "As", "As", "As", "As", "Ga", "Ga", "Ga", "Ga", "Ga", "Ga", "As", "As", "As", "As", "As", "As", "Ga", "Ga", "Ga", "Ga", "Ga", "Ga", "As", "As", "As", "As", "As", "As", "Ga", "Ga", "Ga", "Ga", "Ga", "Ga", "As", "As", "As", "As", "As", "As", "Ga", "Ga", "Ga", "Ga", "Ga", "Ga", "As", "As", "As", "As", "As", "As", "Ga", "Ga", "Ga", "Ga", "Ga", "Ga", "As", "As", "As", "As", "As", "As", "Ga", "Ga", "Ga", "Ga", "Ga", "Ga", "As", "As", "Hf", "As", "As", "As", "As", "Hf", "Hf", "Ga", "Ga", "Hf", "Hf", "Hf", "Hf", "Ga", "Ga", "Hf", "Hf", "Ga", "Ga", "Ga", "Ga", "Ga", "Ga", "Ga", "Ga", "Hf", "Hf", "Ga", "Ga", "Hf", "Hf", "Hf", "Hf", "Ga", "Ga", "Hf", "Hf", "Ga", "Ga", "Ga", "Ga", "Ga", "Ga", "Ga", "Ga", "Hf", "Hf", "Ga", "Ga", "Hf", "Hf", "Hf", "Hf", "Ga", "Ga", "Hf", "Hf"], "cartesian_positions_angstrom": [[1.974, 4.166, -15.68], [-4.068, 10.039, -15.611], [-6.417, 11.327, -15.34], [-0.372, 5.433, -15.381], [-10.485, 13.333, -15.341], [-4.539, 7.248, -15.309], [-1.79, 7.764, -15.135], [-7.638, 13.707, -14.936], [-8.994, 10.968, -14.304], [-3.015, 5.017, -14.334], [-4.22, 12.199, -13.925], [-2.204, 2.316, -13.831], [0.429, 3.545, -13.456], [-2.235, 10.078, -13.416], [3.828, 4.089, -13.409], [-5.677, 9.474, -13.342], [-9.529, 13.45, -12.991], [-3.673, 7.53, -12.863], [-0.883, 6.804, -12.778], [-6.576, 12.758, -12.513], [-7.95, 10.524, -11.748], [-4.364, 5.167, -11.631], [-4.189, 10.941, -11.601], [0.822, 5.3, -11.499], [-1.904, 3.995, -11.429], [0.128, 1.896, -11.33], [-8.043, 14.512, -11.209], [-2.049, 6.5, -10.297], [-6.033, 9.997, -10.148], [-2.213, 10.135, -10.108], [-9.866, 10.055, -9.949], [-9.981, 14.021, -9.799], [-1.695, 1.79, -9.628], [-2.013, 4.092, -8.64], [-6.014, 8.06, -8.629], [-6.005, 11.989, -8.608], [-2.158, 8.152, -8.569], [-9.949, 11.991, -8.468], [2.039, 3.887, -8.274], [-0.05, 8.052, -7.208], [-4.013, 12.017, -7.162], [-7.942, 11.998, -7.084], [-4.087, 8.037, -7.078], [-0.078, 4.045, -7.056], [-11.936, 11.972, -6.987], [-8.006, 9.989, -5.697], [-7.995, 13.977, -5.64], [-4.021, 6.006, -5.712], [-4.016, 10.044, -5.691], [-0.002, 2.009, -5.671], [-0.021, 6.071, -5.708], [-6.015, 6.015, -4.253], [-6.015, 10.024, -4.253], [-2.005, 2.005, -4.253], [-2.005, 6.015, -4.253], [-10.024, 10.024, -4.253], [-10.024, 14.034, -4.253], [-6.015, 8.019, -2.835], [-6.015, 12.029, -2.835], [-2.005, 4.01, -2.835], [-2.005, 8.019, -2.835], [-10.024, 12.029, -2.835], [2.005, 4.01, -2.835], [-4.01, 4.01, -1.418], [-4.01, 8.019, -1.418], [0.0, 0.0, -1.418], [0.0, 4.01, -1.418], [-8.019, 8.019, -1.418], [-8.019, 12.029, -1.418], [-4.01, 6.015, 0.0], [-4.01, 10.024, 0.0], [0.0, 2.005, 0.0], [0.0, 6.015, 0.0], [-8.019, 10.024, 0.0], [-8.019, 14.034, 0.0], [-2.005, 2.005, 1.418], [-2.005, 6.015, 1.418], [-10.024, 10.024, 1.418], [2.005, 2.005, 1.418], [-6.015, 6.015, 1.418], [-6.015, 10.024, 1.418], [-2.005, 4.01, 2.835], [-2.005, 8.019, 2.835], [-10.024, 12.029, 2.835], [2.005, 4.01, 2.835], [-6.015, 8.019, 2.835], [-6.015, 12.029, 2.835], [0.0, 0.0, 4.253], [0.0, 4.01, 4.253], [-8.019, 8.019, 4.253], [-8.019, 12.029, 4.253], [-4.01, 4.01, 4.253], [-4.01, 8.019, 4.253], [0.006, 2.001, 5.671], [-0.053, 6.037, 5.64], [-8.026, 10.012, 5.712], [-7.963, 14.012, 5.707], [-4.043, 6.027, 5.696], [-3.989, 10.018, 5.691], [-2.06, 2.102, 6.988], [-9.988, 13.96, 7.057], [-5.996, 9.954, 7.079], [-2.034, 6.087, 7.081], [-2.016, 10.024, 7.158], [-5.982, 13.99, 7.206], [1.891, 4.046, 8.276], [-2.037, 4.084, 8.473], [-5.877, 11.884, 8.569], [-2.027, 8.028, 8.596], [-5.969, 8.022, 8.628], [-9.936, 12.023, 8.643], [-0.205, 0.316, 9.626], [-0.004, 4.053, 9.798], [-3.974, 4.169, 9.952], [-3.896, 11.832, 10.107], [-4.016, 7.997, 10.122], [-7.535, 11.989, 10.296], [0.479, 5.99, 11.21], [-0.109, 2.137, 11.327], [-10.032, 12.129, 11.436], [-8.728, 14.864, 11.504], [-3.124, 9.845, 11.59], [-8.861, 9.67, 11.63], [-3.53, 6.094, 11.737], [-1.28, 7.442, 12.512], [-7.228, 13.153, 12.778], [-6.498, 10.362, 12.869], [-0.58, 4.498, 12.992], [-4.563, 8.356, 13.347], [2.087, 5.823, 13.41], [-3.949, 11.806, 13.425], [1.543, 2.432, 13.456], [-11.712, 11.827, 13.837], [-1.832, 9.803, 13.905], [-9.018, 11.03, 14.336], [-3.061, 5.046, 14.305], [-0.324, 6.394, 14.936], [-6.268, 12.241, 15.133], [-6.791, 9.501, 15.318], [-0.708, 3.545, 15.344], [-8.597, 13.663, 15.383], [-2.705, 7.619, 15.344], [-3.997, 9.96, 15.605], [2.157, 3.974, 15.678], [0.738, 1.267, 16.314], [-5.348, 7.25, 16.268], [-10.441, 10.524, 16.752], [-4.466, 4.508, 16.69], [-4.45, 12.368, 17.18], [1.546, 6.371, 17.102], [-1.82, 5.766, 17.321], [-7.845, 11.766, 17.417], [0.315, 3.736, 17.704], [-5.726, 9.729, 17.722], [-8.94, 14.936, 18.171], [-2.958, 8.938, 18.11], [-10.296, 12.341, 18.802], [-4.289, 6.328, 18.729], [-0.609, 1.529, 19.12], [-6.633, 7.535, 19.12], [-0.615, 7.563, 19.086], [-6.611, 13.555, 19.154], [-7.844, 9.873, 19.5], [-1.83, 3.868, 19.431], [0.759, 5.221, 20.063], [-5.241, 11.201, 20.122], [1.606, 2.452, 20.527], [-4.429, 8.438, 20.51], [-8.403, 12.34, 20.918], [-2.402, 6.318, 20.823], [-1.794, 9.718, 21.058], [-7.792, 15.712, 21.138], [-3.642, 3.717, 21.485], [-9.658, 9.691, 21.544], [-0.865, 2.884, 21.921], [-6.91, 8.827, 21.96]]}, "structure_relaxed_in_r2scan": {"lattice_angstrom": [[4.01, 4.01, 0.0], [-12.029, 12.029, 0.0], [-0.157, 0.151, 38.101]], "species": ["Ga", "Ga", "Ga", "Ga", "Ga", "Ga", "Ga", "Ga", "Hf", "Hf", "Ga", "Ga", "Hf", "Hf", "Hf", "Hf", "Ga", "Ga", "Hf", "Hf", "As", "As", "As", "As", "Hf", "As", "As", "Ga", "Ga", "Ga", "Ga", "Ga", "Ga", "As", "As", "As", "As", "As", "As", "Ga", "Ga", "Ga", "Ga", "Ga", "Ga", "As", "As", "As", "As", "As", "As", "Ga", "Ga", "Ga", "Ga", "Ga", "Ga", "As", "As", "As", "As", "As", "As", "Ga", "Ga", "Ga", "Ga", "Ga", "Ga", "As", "As", "As", "As", "As", "As", "Ga", "Ga", "Ga", "Ga", "Ga", "Ga", "As", "As", "As", "As", "As", "As", "Ga", "Ga", "Ga", "Ga", "Ga", "Ga", "As", "As", "As", "As", "As", "As", "Ga", "Ga", "Ga", "Ga", "Ga", "Ga", "As", "As", "As", "As", "As", "As", "Ga", "Ga", "Ga", "Ga", "Ga", "Ga", "As", "As", "Hf", "As", "As", "As", "As", "Hf", "Hf", "Ga", "Ga", "Hf", "Hf", "Hf", "Hf", "Ga", "Ga", "Hf", "Hf", "Ga", "Ga", "Ga", "Ga", "Ga", "Ga", "Ga", "Ga", "Hf", "Hf", "Ga", "Ga", "Hf", "Hf", "Hf", "Hf", "Ga", "Ga", "Hf", "Hf", "Ga", "Ga", "Ga", "Ga", "Ga", "Ga", "Ga", "Ga", "Hf", "Hf", "Ga", "Ga", "Hf", "Hf", "Hf", "Hf", "Ga", "Ga", "Hf", "Hf"], "cartesian_positions_angstrom": [[2.015, 4.123, -15.613], [-4.07, 9.984, -15.521], [-6.431, 11.285, -15.318], [-0.376, 5.411, -15.339], [-10.379, 13.345, -15.351], [-4.508, 7.246, -15.278], [-1.817, 7.783, -15.058], [-7.625, 13.696, -14.908], [-8.983, 10.984, -14.266], [-3.037, 5.027, -14.282], [-4.286, 12.224, -13.972], [-2.237, 2.329, -13.842], [0.436, 3.565, -13.428], [-2.235, 10.145, -13.364], [3.894, 4.163, -13.443], [-5.712, 9.464, -13.233], [-9.471, 13.439, -12.97], [-3.65, 7.544, -12.816], [-0.861, 6.769, -12.727], [-6.566, 12.761, -12.474], [-8.027, 10.583, -11.713], [-4.355, 5.162, -11.646], [-4.169, 11.064, -11.594], [0.797, 5.298, -11.449], [-1.968, 3.979, -11.404], [0.115, 1.929, -11.307], [-8.061, 14.582, -11.225], [-2.121, 6.509, -10.29], [-6.048, 9.97, -10.195], [-2.173, 10.175, -10.124], [-9.899, 10.022, -9.927], [-9.979, 14.04, -9.806], [-1.699, 1.792, -9.604], [-2.009, 4.111, -8.616], [-6.022, 8.068, -8.593], [-6.005, 11.948, -8.597], [-2.15, 8.189, -8.564], [-9.963, 11.989, -8.468], [2.036, 3.885, -8.245], [-0.046, 8.07, -7.206], [-4.023, 11.991, -7.151], [-7.946, 11.985, -7.09], [-4.082, 8.044, -7.084], [-0.084, 4.048, -7.045], [-11.931, 11.978, -6.978], [-8.013, 9.976, -5.685], [-7.997, 13.971, -5.634], [-4.018, 6.017, -5.698], [-4.015, 10.032, -5.666], [-0.003, 2.014, -5.656], [-0.019, 6.08, -5.694], [-6.015, 6.015, -4.253], [-6.015, 10.024, -4.253], [-2.005, 2.005, -4.253], [-2.005, 6.015, -4.253], [-10.024, 10.024, -4.253], [-10.024, 14.034, -4.253], [-6.015, 8.019, -2.835], [-6.015, 12.029, -2.835], [-2.005, 4.01, -2.835], [-2.005, 8.019, -2.835], [-10.024, 12.029, -2.835], [2.005, 4.01, -2.835], [-4.01, 4.01, -1.418], [-4.01, 8.019, -1.418], [0.0, 0.0, -1.418], [0.0, 4.01, -1.418], [-8.019, 8.019, -1.418], [-8.019, 12.029, -1.418], [-4.01, 6.015, 0.0], [-4.01, 10.024, 0.0], [0.0, 2.005, 0.0], [0.0, 6.015, 0.0], [-8.019, 10.024, 0.0], [-8.019, 14.034, 0.0], [-2.005, 2.005, 1.418], [-2.005, 6.015, 1.418], [-10.024, 10.024, 1.418], [2.005, 2.005, 1.418], [-6.015, 6.015, 1.418], [-6.015, 10.024, 1.418], [-2.005, 4.01, 2.835], [-2.005, 8.019, 2.835], [-10.024, 12.029, 2.835], [2.005, 4.01, 2.835], [-6.015, 8.019, 2.835], [-6.015, 12.029, 2.835], [0.0, 0.0, 4.253], [0.0, 4.01, 4.253], [-8.019, 8.019, 4.253], [-8.019, 12.029, 4.253], [-4.01, 4.01, 4.253], [-4.01, 8.019, 4.253], [0.01, 2.002, 5.66], [-0.06, 6.037, 5.639], [-8.015, 10.016, 5.702], [-7.954, 14.015, 5.698], [-4.056, 6.021, 5.689], [-4.001, 10.019, 5.67], [-2.054, 2.102, 6.987], [-9.985, 13.95, 7.054], [-5.989, 9.952, 7.092], [-2.047, 6.086, 7.096], [-2.041, 10.01, 7.157], [-5.963, 13.99, 7.212], [1.883, 4.04, 8.258], [-2.044, 4.069, 8.481], [-5.844, 11.886, 8.574], [-2.083, 8.026, 8.606], [-5.966, 8.011, 8.604], [-9.923, 12.024, 8.629], [-0.212, 0.305, 9.622], [0.008, 4.053, 9.821], [-4.012, 4.13, 9.945], [-3.86, 11.857, 10.138], [-4.063, 7.982, 10.205], [-7.523, 11.917, 10.303], [0.551, 5.967, 11.247], [-0.073, 2.12, 11.326], [-10.053, 12.062, 11.421], [-8.732, 14.83, 11.47], [-2.975, 9.853, 11.612], [-8.867, 9.677, 11.667], [-3.454, 6.011, 11.734], [-1.27, 7.461, 12.498], [-7.261, 13.168, 12.748], [-6.489, 10.38, 12.841], [-0.597, 4.558, 12.993], [-4.568, 8.315, 13.261], [2.162, 5.893, 13.465], [-3.885, 11.794, 13.382], [1.564, 2.434, 13.451], [-11.702, 11.794, 13.862], [-1.807, 9.744, 13.992], [-9.005, 10.994, 14.307], [-3.047, 5.047, 14.293], [-0.332, 6.401, 14.935], [-6.246, 12.214, 15.083], [-6.786, 9.52, 15.306], [-0.684, 3.646, 15.376], [-8.615, 13.653, 15.365], [-2.741, 7.599, 15.347], [-4.046, 9.958, 15.547], [2.125, 4.011, 15.637], [0.724, 1.305, 16.263], [-5.377, 7.262, 16.234], [-10.47, 10.559, 16.661], [-4.508, 4.528, 16.635], [-4.453, 12.373, 17.124], [1.553, 6.407, 17.064], [-1.815, 5.781, 17.317], [-7.813, 11.77, 17.379], [0.346, 3.718, 17.729], [-5.719, 9.697, 17.716], [-8.93, 14.925, 18.109], [-2.97, 8.927, 18.059], [-10.288, 12.331, 18.732], [-4.299, 6.301, 18.694], [-0.621, 1.53, 19.066], [-6.656, 7.525, 19.066], [-0.577, 7.603, 19.045], [-6.578, 13.604, 19.086], [-7.881, 9.882, 19.436], [-1.85, 3.891, 19.398], [0.743, 5.249, 20.02], [-5.256, 11.208, 20.07], [1.569, 2.496, 20.399], [-4.482, 8.462, 20.414], [-8.4, 12.364, 20.812], [-2.411, 6.366, 20.75], [-1.807, 9.727, 21.006], [-7.773, 15.732, 21.064], [-3.622, 3.707, 21.471], [-9.652, 9.669, 21.495], [-0.846, 2.872, 21.864], [-6.919, 8.804, 21.895]]}}, {"contact_face": "(110)", "contact_strains_percent": [4.1, 2.9], "area_angstrom2": 96.5, "formula": "As54Ga86Hf32", "electron_barrier_eV": 0.52, "hole_barrier_eV": 0.71, "interface_energy_J_per_m2": 0.84, "k_mesh": [6, 2, 1], "largest_force_eV_per_angstrom": 0.088, "relaxation_settled": true, "thickest_mixed_layer_angstrom": 1.2, "contact_atoms": 70, "contact_atoms_over_3.6_angstrom_from_the_semiconductors": 40, "structure_from_the_learned_potential": {"lattice_angstrom": [[-4.01, 4.01, 0.0], [-12.029, -12.029, 0.0], [-4.68, -4.665, 37.745]], "species": ["Ga", "Ga", "Ga", "Ga", "Ga", "Ga", "Ga", "Ga", "Hf", "Hf", "Ga", "As", "Hf", "Hf", "Hf", "Hf", "Ga", "Ga", "Hf", "Hf", "As", "As", "As", "As", "As", "Ga", "Ga", "Ga", "Ga", "Ga", "Ga", "As", "As", "As", "As", "As", "As", "Ga", "Ga", "Ga", "Ga", "Ga", "Ga", "As", "As", "As", "As", "As", "As", "Ga", "Ga", "Ga", "Ga", "Ga", "Ga", "As", "As", "As", "As", "As", "As", "Ga", "Ga", "Ga", "Ga", "Ga", "Ga", "As", "As", "As", "As", "As", "As", "Ga", "Ga", "Ga", "Ga", "Ga", "Ga", "As", "As", "As", "As", "As", "As", "Ga", "Ga", "Ga", "Ga", "Ga", "Ga", "As", "As", "As", "As", "As", "As", "Ga", "Ga", "Ga", "Ga", "Ga", "Ga", "As", "As", "As", "As", "As", "As", "Ga", "Ga", "Ga", "Ga", "Ga", "Ga", "As", "As", "As", "As", "As", "Hf", "Hf", "Ga", "Ga", "Hf", "Hf", "Hf", "Hf", "As", "Ga", "Hf", "Hf", "Ga", "Ga", "Ga", "Ga", "Ga", "Ga", "Ga", "Ga", "Hf", "Hf", "Ga", "Ga", "Hf", "Hf", "Hf", "Hf", "Ga", "Ga", "Hf", "Hf", "Ga", "Ga", "Ga", "Ga", "Ga", "Ga", "Ga", "Ga", "Hf", "Hf", "Ga", "Ga", "Hf", "Hf", "Hf", "Hf", "Ga", "Ga", "Hf", "Hf"], "cartesian_positions_angstrom": [[-13.696, -8.087, -15.514], [-7.64, -1.98, -15.399], [-2.967, 1.72, -15.304], [-8.878, -4.322, -15.124], [-4.81, -2.247, -15.15], [-10.956, -8.319, -15.083], [-5.259, 0.441, -14.828], [-11.257, -5.489, -14.67], [-2.501, -0.737, -14.156], [-8.604, -6.889, -14.068], [-9.802, -2.096, -13.779], [-15.917, -8.11, -13.483], [-7.722, -0.019, -13.38], [-13.761, -6.182, -13.349], [-7.061, -3.561, -13.113], [-13.37, -9.59, -13.114], [-11.129, -7.545, -12.64], [-5.185, -1.422, -12.632], [-4.316, 1.476, -12.417], [-10.253, -4.366, -12.296], [-2.899, -2.029, -11.761], [-8.034, -5.881, -11.551], [-8.441, -1.92, -11.496], [-11.562, -9.704, -11.319], [-12.104, -5.8, -11.11], [-2.487, 1.899, -10.303], [-6.136, -2.022, -10.208], [-9.949, -6.048, -9.836], [-6.191, -5.98, -9.823], [-5.339, 1.988, -9.793], [-13.977, -6.048, -9.563], [-1.981, 0.034, -8.628], [-5.998, -0.066, -8.614], [-6.033, -3.926, -8.562], [-14.081, -8.216, -8.573], [-10.041, -4.001, -8.452], [-10.002, -7.978, -8.358], [-3.991, -0.074, -7.162], [-7.984, 0.008, -7.144], [-0.034, 0.006, -7.122], [-7.988, -3.949, -7.078], [-12.115, -8.064, -7.079], [-12.006, -3.992, -6.978], [-12.042, -6.044, -5.667], [-8.009, -5.964, -5.66], [-8.022, -1.97, -5.676], [-4.0, -2.027, -5.689], [-4.018, 1.975, -5.722], [-12.022, -10.049, -5.666], [-10.024, -10.024, -4.253], [-10.024, -6.015, -4.253], [-6.015, -6.015, -4.253], [-6.015, -2.005, -4.253], [-6.015, 2.005, -4.253], [-14.034, -10.024, -4.253], [-10.024, -8.019, -2.835], [-10.024, -4.01, -2.835], [-6.015, -4.01, -2.835], [-6.015, 0.0, -2.835], [-2.005, 0.0, -2.835], [-14.034, -8.019, -2.835], [-12.029, -8.019, -1.418], [-8.019, -8.019, -1.418], [-8.019, -4.01, -1.418], [-4.01, -4.01, -1.418], [-4.01, 0.0, -1.418], [-12.029, -12.029, -1.418], [-12.029, -6.015, 0.0], [-8.019, -6.015, 0.0], [-8.019, -2.005, 0.0], [-4.01, -2.005, 0.0], [-4.01, 2.005, 0.0], [-12.029, -10.024, 0.0], [-10.024, -10.024, 1.418], [-10.024, -6.015, 1.418], [-6.015, -6.015, 1.418], [-6.015, -2.005, 1.418], [-2.005, -2.005, 1.418], [-14.034, -10.024, 1.418], [-10.024, -8.019, 2.835], [-10.024, -4.01, 2.835], [-6.015, -4.01, 2.835], [-6.015, 0.0, 2.835], [-2.005, 0.0, 2.835], [-14.034, -8.019, 2.835], [-12.029, -8.019, 4.253], [-8.019, -8.019, 4.253], [-8.019, -4.01, 4.253], [-4.01, -4.01, 4.253], [-4.01, 0.0, 4.253], [-12.029, -12.029, 4.253], [-12.068, -6.012, 5.674], [-8.071, -6.024, 5.658], [-7.993, -1.992, 5.666], [-3.989, -2.013, 5.663], [-3.98, 2.014, 5.724], [-12.011, -10.036, 5.692], [-10.044, -2.025, 6.978], [-5.973, -1.918, 7.076], [-10.088, -6.039, 7.074], [-2.014, -1.968, 7.119], [-14.044, -6.051, 7.147], [-13.96, -10.038, 7.17], [-6.059, -4.027, 8.356], [-10.038, -3.989, 8.452], [-5.825, 0.048, 8.568], [-10.115, -7.996, 8.552], [-13.966, -8.03, 8.63], [-2.05, -0.025, 8.628], [-7.991, -0.05, 9.563], [-4.003, 3.335, 9.793], [-8.065, -7.831, 9.812], [-7.989, -4.074, 9.833], [-11.998, -7.874, 10.224], [-3.923, 0.483, 10.3], [-8.259, -1.925, 11.104], [-4.349, -2.473, 11.321], [-12.141, -5.564, 11.499], [-8.177, -5.988, 11.541], [-12.028, -11.136, 11.76], [-9.687, -3.775, 12.294], [-3.498, 2.311, 12.415], [-12.637, -8.852, 12.639], [-6.508, -2.875, 12.649], [-4.46, -0.663, 13.116], [-10.505, -6.977, 13.094], [-7.869, -0.274, 13.347], [-14.036, -6.322, 13.375], [-5.946, 1.881, 13.47], [-11.96, -4.224, 13.781], [-7.153, -5.434, 14.061], [-1.286, 0.487, 14.158], [-8.556, -2.781, 14.673], [-14.491, -8.778, 14.833], [-11.804, -9.223, 15.139], [-5.728, -3.095, 15.088], [-9.73, -5.158, 15.108], [-3.742, 0.956, 15.306], [-12.078, -6.392, 15.392], [-5.969, -0.345, 15.512], [-9.45, -7.795, 16.044], [-3.261, -1.754, 15.968], [-10.673, -2.898, 16.414], [-4.591, 3.184, 16.57], [-8.462, -0.879, 16.803], [-14.506, -6.888, 16.908], [-1.876, 1.772, 17.215], [-7.876, -4.236, 17.058], [-11.881, -8.152, 17.496], [-5.806, -2.12, 17.47], [-11.048, -5.385, 17.877], [-5.012, 0.677, 17.966], [-8.443, -6.724, 18.467], [-2.431, -0.722, 18.566], [-3.67, 3.001, 18.952], [-9.681, -3.015, 18.778], [-9.651, -9.062, 18.865], [-3.63, -3.06, 18.873], [-5.974, -4.261, 19.18], [-11.998, -10.267, 19.277], [-13.341, -7.657, 19.865], [-7.371, -1.675, 19.784], [-10.563, -6.848, 20.239], [-4.57, -0.886, 20.276], [-8.474, -4.811, 20.53], [-2.467, 1.19, 20.683], [-5.815, 1.77, 20.949], [-11.823, -4.226, 20.834], [-15.83, -8.045, 21.32], [-9.883, -2.099, 21.168], [-10.912, -9.276, 21.697], [-4.931, -3.433, 21.776]]}, "structure_relaxed_in_r2scan": {"lattice_angstrom": [[-4.01, 4.01, 0.0], [-12.029, -12.029, 0.0], [-4.651, -4.658, 37.661]], "species": ["Ga", "Ga", "Ga", "Ga", "Ga", "Ga", "Ga", "Ga", "Hf", "Hf", "Ga", "As", "Hf", "Hf", "Hf", "Hf", "Ga", "Ga", "Hf", "Hf", "As", "As", "As", "As", "As", "Ga", "Ga", "Ga", "Ga", "Ga", "Ga", "As", "As", "As", "As", "As", "As", "Ga", "Ga", "Ga", "Ga", "Ga", "Ga", "As", "As", "As", "As", "As", "As", "Ga", "Ga", "Ga", "Ga", "Ga", "Ga", "As", "As", "As", "As", "As", "As", "Ga", "Ga", "Ga", "Ga", "Ga", "Ga", "As", "As", "As", "As", "As", "As", "Ga", "Ga", "Ga", "Ga", "Ga", "Ga", "As", "As", "As", "As", "As", "As", "Ga", "Ga", "Ga", "Ga", "Ga", "Ga", "As", "As", "As", "As", "As", "As", "Ga", "Ga", "Ga", "Ga", "Ga", "Ga", "As", "As", "As", "As", "As", "As", "Ga", "Ga", "Ga", "Ga", "Ga", "Ga", "As", "As", "As", "As", "As", "Hf", "Hf", "Ga", "Ga", "Hf", "Hf", "Hf", "Hf", "As", "Ga", "Hf", "Hf", "Ga", "Ga", "Ga", "Ga", "Ga", "Ga", "Ga", "Ga", "Hf", "Hf", "Ga", "Ga", "Hf", "Hf", "Hf", "Hf", "Ga", "Ga", "Hf", "Hf", "Ga", "Ga", "Ga", "Ga", "Ga", "Ga", "Ga", "Ga", "Hf", "Hf", "Ga", "Ga", "Hf", "Hf", "Hf", "Hf", "Ga", "Ga", "Hf", "Hf"], "cartesian_positions_angstrom": [[-13.753, -8.037, -15.464], [-7.633, -1.994, -15.375], [-2.982, 1.732, -15.264], [-8.881, -4.369, -15.066], [-4.915, -2.245, -15.073], [-11.063, -8.278, -15.033], [-5.264, 0.446, -14.821], [-11.255, -5.516, -14.65], [-2.525, -0.802, -14.163], [-8.626, -6.968, -14.011], [-9.838, -2.151, -13.824], [-15.97, -8.094, -13.508], [-7.714, -0.048, -13.393], [-13.824, -6.156, -13.343], [-7.016, -3.573, -13.083], [-13.369, -9.571, -13.106], [-11.095, -7.534, -12.58], [-5.142, -1.365, -12.57], [-4.295, 1.498, -12.41], [-10.172, -4.393, -12.276], [-2.874, -2.09, -11.763], [-8.02, -5.886, -11.511], [-8.479, -1.925, -11.519], [-11.588, -9.657, -11.276], [-12.102, -5.753, -11.134], [-2.442, 1.91, -10.302], [-6.183, -2.019, -10.242], [-9.937, -6.025, -9.821], [-6.199, -5.978, -9.821], [-5.369, 1.999, -9.79], [-13.962, -6.058, -9.582], [-1.983, 0.046, -8.61], [-5.996, -0.073, -8.612], [-6.012, -3.914, -8.556], [-14.071, -8.222, -8.558], [-10.029, -3.991, -8.431], [-9.988, -7.975, -8.361], [-3.989, -0.076, -7.163], [-7.981, 0.012, -7.149], [-0.028, 0.006, -7.113], [-7.976, -3.94, -7.076], [-12.094, -8.06, -7.081], [-11.994, -3.986, -6.975], [-12.043, -6.041, -5.66], [-8.008, -5.957, -5.651], [-8.018, -1.961, -5.668], [-3.998, -2.023, -5.681], [-4.021, 1.972, -5.714], [-12.02, -10.046, -5.658], [-10.024, -10.024, -4.253], [-10.024, -6.015, -4.253], [-6.015, -6.015, -4.253], [-6.015, -2.005, -4.253], [-6.015, 2.005, -4.253], [-14.034, -10.024, -4.253], [-10.024, -8.019, -2.835], [-10.024, -4.01, -2.835], [-6.015, -4.01, -2.835], [-6.015, 0.0, -2.835], [-2.005, 0.0, -2.835], [-14.034, -8.019, -2.835], [-12.029, -8.019, -1.418], [-8.019, -8.019, -1.418], [-8.019, -4.01, -1.418], [-4.01, -4.01, -1.418], [-4.01, 0.0, -1.418], [-12.029, -12.029, -1.418], [-12.029, -6.015, 0.0], [-8.019, -6.015, 0.0], [-8.019, -2.005, 0.0], [-4.01, -2.005, 0.0], [-4.01, 2.005, 0.0], [-12.029, -10.024, 0.0], [-10.024, -10.024, 1.418], [-10.024, -6.015, 1.418], [-6.015, -6.015, 1.418], [-6.015, -2.005, 1.418], [-2.005, -2.005, 1.418], [-14.034, -10.024, 1.418], [-10.024, -8.019, 2.835], [-10.024, -4.01, 2.835], [-6.015, -4.01, 2.835], [-6.015, 0.0, 2.835], [-2.005, 0.0, 2.835], [-14.034, -8.019, 2.835], [-12.029, -8.019, 4.253], [-8.019, -8.019, 4.253], [-8.019, -4.01, 4.253], [-4.01, -4.01, 4.253], [-4.01, 0.0, 4.253], [-12.029, -12.029, 4.253], [-12.075, -6.016, 5.669], [-8.078, -6.026, 5.653], [-7.996, -1.991, 5.662], [-3.991, -2.015, 5.661], [-3.979, 2.016, 5.717], [-12.013, -10.036, 5.684], [-10.051, -2.041, 6.981], [-5.977, -1.941, 7.085], [-10.096, -6.057, 7.078], [-2.014, -1.977, 7.117], [-14.048, -6.057, 7.154], [-13.961, -10.044, 7.171], [-6.063, -4.046, 8.368], [-10.048, -4.008, 8.439], [-5.819, 0.036, 8.565], [-10.123, -8.023, 8.555], [-13.959, -8.039, 8.624], [-2.055, -0.024, 8.618], [-7.981, -0.073, 9.594], [-4.006, 3.363, 9.799], [-8.065, -7.837, 9.829], [-8.015, -4.097, 9.83], [-12.007, -7.854, 10.257], [-3.922, 0.438, 10.311], [-8.297, -1.938, 11.144], [-4.4, -2.454, 11.292], [-12.129, -5.552, 11.537], [-8.161, -6.016, 11.521], [-11.967, -11.167, 11.782], [-9.659, -3.868, 12.29], [-3.522, 2.281, 12.427], [-12.69, -8.896, 12.581], [-6.521, -2.945, 12.602], [-4.48, -0.676, 13.122], [-10.48, -7.028, 13.095], [-7.893, -0.222, 13.356], [-14.003, -6.335, 13.407], [-5.959, 1.923, 13.528], [-11.903, -4.206, 13.838], [-7.085, -5.42, 14.028], [-1.219, 0.505, 14.185], [-8.535, -2.79, 14.67], [-14.496, -8.787, 14.84], [-11.802, -9.133, 15.089], [-5.77, -2.99, 15.054], [-9.686, -5.164, 15.081], [-3.755, 0.964, 15.284], [-12.055, -6.413, 15.391], [-6.013, -0.3, 15.483], [-9.446, -7.804, 16.02], [-3.314, -1.719, 16.007], [-10.68, -2.911, 16.369], [-4.608, 3.154, 16.569], [-8.507, -0.845, 16.737], [-14.527, -6.857, 16.834], [-1.87, 1.775, 17.213], [-7.889, -4.226, 17.061], [-11.84, -8.116, 17.524], [-5.796, -2.084, 17.457], [-11.038, -5.359, 17.846], [-4.992, 0.672, 17.953], [-8.409, -6.724, 18.454], [-2.405, -0.703, 18.575], [-3.7, 3.021, 18.948], [-9.707, -2.984, 18.749], [-9.64, -9.07, 18.847], [-3.648, -3.031, 18.845], [-5.974, -4.274, 19.11], [-11.979, -10.302, 19.23], [-13.343, -7.675, 19.835], [-7.349, -1.689, 19.732], [-10.59, -6.866, 20.157], [-4.592, -0.885, 20.227], [-8.443, -4.81, 20.475], [-2.438, 1.205, 20.623], [-5.829, 1.833, 20.95], [-11.847, -4.176, 20.848], [-15.785, -8.026, 21.321], [-9.826, -2.07, 21.121], [-10.897, -9.258, 21.662], [-4.953, -3.364, 21.68]]}}], "notes_on_the_results": {"notes": ["in 2 of its 4 cells the two crystals have mixed, so the interface isn't abrupt: the barrier there is that of the mixed layer found, and not of the contact's own crystal and face, and the interface energy includes the heat of that reaction, as far as this thin cell and short search let it go", "the search could add or remove atoms at the chemical potentials given, as if from a reservoir, and the interface energy includes what that gained; had the two crystals been their only source, with pure elements left over, the same cells would give 1.46 J/m², or less if those elements reacted in turn", "the calculated gap is 0.2 to 0.4 eV narrower than the measured one"]}, "run_times": ["structure search with the learned potential PET-MAD, 6 runs (140 to 176 atoms): 590 to 1,347 s each on 16 vCPUs (AMD EPYC).", "r²SCAN relaxation in our DFT code, 3 runs (154 to 172 atoms): 319 to 397 s each on 16 vCPUs (AMD EPYC, Intel Xeon).", "r²SCAN single point in our DFT code (155 atoms): 359 s on 60 vCPUs (AMD EPYC).", "r²SCAN single point in our DFT code, 3 runs (154 to 176 atoms): 162 to 284 s each on 60 vCPUs (AMD EPYC, Intel Xeon).", "r²SCAN relaxation in our DFT code (176 atoms): 296 s on 60 vCPUs (Intel Xeon)."]}